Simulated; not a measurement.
{"formula": "YAu2InGa", "space_group": "P4/nmm", "property": "relaxed structure and formation energy", "method": {"name": "r²SCAN", "program": "our DFT code", "known_error": "On alloys and other crystals with few anions or none in our tests, it missed measured formation enthalpies by 0.05 eV per atom and volumes by 1.5% on average. Its competing phases and elements may have used any of our builds. Put on one zero, their energies agreed within 0.13 meV per atom in nine of ten, but about one magnetic run in fifty ended in another state."}, "notes": ["A learned potential took the relaxation's first steps, and DFT finished it. No distortion of lower symmetry was looked for, except any that an order of spins or orbitals brings, so the crystal may be unstable against one.", "The values with spin–orbit coupling rest on a further run, with no atom moved. All the others leave it out. In our tests on six compounds, our DFT code and VASP differed by 0.01 eV per atom on average in the coupling's effect on the formation energy.", "The hull is built from a list of measured and predicted phases of these elements, in the same method. Most of those were relaxed by a learned potential and then loosely by DFT, which in a few left the potential's cell as it was.", "In our tests the cohesive energies of 22 transition metals missed by 0.4 eV per atom on average, and a compound carries its elements' errors in proportion.", "The states at the Fermi level are averaged over about 0.1 eV.", "A label such as Au1 counts that element's sites, in the structure's order.", "The formation energy is relative to hcp Y (ferromagnetic in r²SCAN, unlike the real metal; the moments lower that metal by about 40 meV per Y atom), fcc Au, tetragonal In and α-Ga.", "Our list of phases has no other structure of this formula, so none was compared."], "values": {"formation_energy_eV_per_atom": -0.642, "energy_above_hull_meV_per_atom": 36, "cohesive_energy_eV_per_atom": 3.88, "band_gap_eV": 0.0, "states_at_fermi_level_per_eV_per_atom": 0.45, "unenhanced_sommerfeld_coefficient_mJ_per_K2_per_mol_of_atoms": 1.06, "density_g_per_cm3": 10.51, "volume_Å3_per_atom": 21.08, "magnetic_order": "none", "formation_energy_with_spin_orbit_eV_per_atom": -0.667, "band_gap_with_spin_orbit_eV": 0.0, "states_at_fermi_level_with_spin_orbit_per_eV_per_atom": 0.44, "dimensions_of_bonding": 3, "is_polar": false, "nearest_neighbours_Å": {"Au–Ga": 2.44, "Au–In": 2.8, "Y–Ga": 3.28}, "neighbours": {"Y": "4 Ga at 3.28 Å, 8 Au (4 at 3.32 and 4 at 3.36 Å) and 4 In at 3.74 Å", "Au1": "4 Ga at 2.58 Å, 4 Au at 3.06 Å and 4 Y at 3.36 Å [distorted cuboctahedron]", "Au2": "1 Ga at 2.44 Å, 4 In at 2.80 Å and 4 Y at 3.32 Å", "In": "4 Au at 2.80 Å, 4 In at 3.06 Å and 4 Y at 3.74 Å [distorted cuboctahedron]", "Ga": "5 Au (1 at 2.44 and 4 at 2.58 Å) and 4 Y at 3.28 Å"}, "lowest_mixture_of_other_formulas": [{"formula": "YAuGa", "space_group": "Imm2", "share_of_atoms": 0.318, "formation_energy_eV_per_atom": -0.921, "structure_is_by_analogy": true}, {"formula": "AuIn2", "space_group": "Fm-3m", "share_of_atoms": 0.247, "formation_energy_eV_per_atom": -0.312, "structure_is_from": "the Materials Project"}, {"formula": "YAu2Ga2", "space_group": "P4/nmm", "share_of_atoms": 0.235, "formation_energy_eV_per_atom": -0.667, "structure_is_from": "OQMD"}, {"formula": "Y4Au10In3", "space_group": "Cmce", "share_of_atoms": 0.2, "formation_energy_eV_per_atom": -0.759, "structure_is_by_analogy": true}], "energy_above_that_mixture_meV_per_atom": 36}, "structure": {"origin_choice": 2, "cell": {"a": 4.331, "c": 11.24}, "sites": [["Y", "2c", 0.25, 0.25, 0.2288], ["Au", "2a", 0.75, 0.25, 0], ["Au", "2c", 0.25, 0.25, 0.6574], ["In", "2b", 0.75, 0.25, 0.5], ["Ga", "2c", 0.25, 0.25, 0.8747]], "relaxed_in": "r²SCAN", "before_relaxation": {"source": "a calculated one from the Open Quantum Materials Database", "space_group": "P4/nmm", "origin_choice": 2, "cell": {"a": 4.372, "c": 11.351}, "sites": [["Y", "2c", 0.25, 0.25, 0.2275], ["Au", "2a", 0.75, 0.25, 0], ["Au", "2c", 0.25, 0.25, 0.6575], ["In", "2b", 0.75, 0.25, 0.5], ["Ga", "2c", 0.25, 0.25, 0.8744]]}}, "notes_on_the_results": {"notes": ["No lower state came from starting with parallel or opposed spins."]}, "run_times": {"relaxation_and_ground_state": ["The learned potential PET-MAD, first guess at the structure, which DFT may not use (10 atoms): 15 s on 4 vCPUs (AMD EPYC).", "Our DFT code, r²SCAN single point, 9 runs: from 8 s (10 atoms, 144 k-points, light settings) to 36 s (20 atoms, 72 k-points, spin-polarised, light settings) on 4 vCPUs (AMD EPYC), summing to 2.7 min.", "Our DFT code, r²SCAN single point, 2 runs (20 atoms, 72 k-points, spin-polarised, light settings): 17 to 19 s each on 16 vCPUs (AMD EPYC).", "Our DFT code, r²SCAN relaxation, 2 runs (10 atoms): 15 s (196 k-points, 8 steps) and 17 s (384 k-points, 7 steps) on 16 vCPUs (AMD EPYC).", "Our DFT code, r²SCAN single point with band energies (10 atoms, 256 k-points, bands at 121 k-points): 10 s on 16 vCPUs (AMD EPYC).", "Our DFT code, r²SCAN single point with density of states (10 atoms, 147 k-points, 1,176-point k-mesh for the density of states): 8 s on 16 vCPUs (AMD EPYC).", "Our DFT code, r²SCAN+SOC single point with density of states (10 atoms, 147 k-points, 1,176-point k-mesh for the density of states): 29 s on 16 vCPUs (AMD EPYC).", "Together these used 42 vCPU-minutes."]}}